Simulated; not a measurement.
{"formula": "FePd5Te", "space_group": "P4/mmm", "property": "magnetocrystalline anisotropy and orbital moments", "method": {"name": "r²SCAN with spin–orbit coupling, in the projected form, by second variation, summed by tetrahedra", "program": "dft", "known_error": "On 20 ferromagnetic metals in our tests, given their measured structures and orders, it had the measured easy direction for 16 and the anisotropy constant within a factor of two for 10, but another order can reverse its sign. r²SCAN has no unique form for spins that can tilt. On 60 random magnets with small cells, in the DFT code but with smearing, older PAW data and coarser k-meshes, the spin–orbit part in its multicollinear form, which we trust less, differed from the projected form's by a median of 21%, and had the other sign for 6. In the projected form, second variation came within 10% of self-consistent runs for 56 of the 58 of those that had both."}, "notes": ["The anisotropy is for 0 K, and includes the dipolar energy. We haven't tested the orbital moments against measurements.", "An element's sites are numbered as they come in the structure.", "The remaining notes are on the crystal's structure and ground state.", "r²SCAN can give a metal moments that are too large, or that the real one lacks, and can choose the wrong order."], "caution": "Some of these results are doubtful; see the notes after them.", "values": {"anisotropy_constant_MJ_per_m3": -0.073, "anisotropy_energy_meV_per_magnetic_atom": -0.053, "easy_plane_at_right_angles_to": "c", "direction_is_clear_of_the_k_point_error": true, "orbital_moments_μB": {"spins along c": {"Fe": 0.067, "Pd1": 0.024, "Pd2": 0.016}, "spins along a": {"Fe": 0.062, "Pd1": 0.019, "Pd2": 0.018}}}, "structure": {"cell": {"a": 3.969, "c": 7.396}, "sites": [["Fe", "1a", 0, 0, 0], ["Pd", "1c", 0.5, 0.5, 0], ["Pd", "4i", 0, 0.5, 0.2526], ["Te", "1d", 0.5, 0.5, 0.5]], "relaxed_in": "r²SCAN", "starting_structure": "a calculated one from the Alexandria database"}, "ground_state": {"method": "r²SCAN", "program": "dft", "energy_above_hull_meV_per_atom": 27, "magnetic_order": "antiferromagnetic"}, "notes_on_the_results": {"notes": ["In the calculated order, spins are parallel out to 5.61 Å, and opposed in all of the Fe–Fe pairs at 7.40 Å and in none at 7.94 Å. The real crystal's pattern can be another.", "Spin–orbit coupling is added to the collinear state by second variation. In r²SCAN the spin moments within atomic spheres are Fe ±3.62, Pd1 ±0.21, Pd2 ±0.16 μB.", "The spins lie in the plane at right angles to c. Along c they cost 0.053 meV per magnetic atom more, so K = −0.073 MJ/m³, to within about 0.030 from the k-points and how they are summed.", "In meV per magnetic atom, the energy along a less that along c is made of +0.000 from spin–orbit coupling in second variation with smearing, +0.043 from removing the smearing and −0.097 from the dipolar fields between the atoms (without a sample's shape). Half the change in each element's spin–orbit energy is Fe +0.168, Pd −0.240, Te +0.069. That splits what two elements cause together equally between them, and would add up to the first part if second order were exact. The shares leave out what removing the smearing adds, so they are at best a rough guide to which element causes the anisotropy.", "Orbital moments are means over a site's atoms, projected on orthogonalised (Löwdin) atomic orbitals, in second variation, and positive where parallel to the atom's spin.", "The elements' parts nearly cancel, so second variation may be far off a self-consistent result.", "The dipolar part is summed over the spin density of the run without spin–orbit coupling. It leaves out each atom's field on itself, taking an atom to be all the points that lie nearest to it.", "In its projected form, r²SCAN sees the spin density only along the direction that is being tested, so a tilt of the spins away from that direction has no exchange field.", "By the DFT code's own check, second variation's spin–orbit part may be off even in sign, through terms of higher order in the coupling or too coarse a k-mesh.", "The finest k-mesh has 1,600 points. The directions' energies are summed on it by tetrahedra, which have no smearing but converge more slowly with the k-mesh. The density, the spin and orbital moments and the elements' shares have a Gaussian smearing of 0.1 eV. The PAW data and the cutoff, of 561 eV, are the defaults of the DFT code."]}, "run_times": {"this_property": ["r²SCAN single point (14 atoms, 200 k-points, spin-polarised): 34 s on 8 vCPUs (Intel Xeon).", "NumPy and SciPy, dipolar sum over the spin density: 7 s on 8 vCPUs (Intel Xeon).", "r²SCAN single point with force-theorem magnetic anisotropy, continued from the converged state (14 atoms, 200 k-points, 1,600-point k-mesh for the non-self-consistent bands, spin-polarised): 4.7 min on 8 vCPUs (Intel Xeon).", "Together these used 43 vCPU-minutes."]}}